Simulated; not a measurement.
{"formula": "KAuCl4", "space_group": "P2_1/c", "property": "band gap", "method": {"name": "HSE06, without phonons or spin–orbit coupling, but for the values that name the coupling", "program": "dft", "known_error": "In our one test on a compound with trivalent Cu, Ag or Au, the mixed-valent AgO, HSE06's gap was a few tenths of an eV narrower than the measured one, though it often overstates other metals' gaps between d levels."}, "notes": ["If this gap lies between the filled and the empty d levels of Au, excitations within that shell can absorb light far below it.", "The change that spin–orbit coupling makes to the gap is from HSE06 made self-consistent with it."], "values": {"band_gap_eV": 2.56, "gap_type": "direct", "valence_top_at": "Γ", "conduction_bottom_at": "Γ", "least_direct_gap_eV": 2.56, "band_gap_with_spin_orbit_eV": 2.59, "least_direct_gap_with_spin_orbit_eV": 2.59}, "structure": {"cell": {"a": 8.537, "b": 6.308, "c": 12.076, "beta": 96.08}, "sites": [["K", "4e", 0.2085, 0.0504, 0.6816], ["Au", "2a", 0, 0, 0], ["Au", "2b", 0.5, 0, 0], ["Cl", "4e", 0.0995, 0.5494, 0.6831], ["Cl", "4e", 0.1334, 0.7035, 0.9512], ["Cl", "4e", 0.3275, 0.2415, 0.4287], ["Cl", "4e", 0.4921, 0.6587, 0.3281]], "relaxed_in": "r²SCAN+rVV10", "starting_structure": "a measured one from the Crystallography Open Database"}, "ground_state": {"method": "r²SCAN+rVV10", "program": "dft", "energy_above_hull_meV_per_atom": 0, "band_gap_eV": 1.56, "band_gap_with_spin_orbit_eV": 1.57, "magnetic_order": "none"}, "notes_on_the_results": {"notes": ["In hindsight, the test on AgO probably shows no error of HSE06's."]}, "run_times": {"this_property": ["HSE06 single point with band energies (24 atoms, 18 k-points, bands at 6 k-points): 41 s on 32 vCPUs (AMD EPYC).", "HSE06 single point (24 atoms, 8 k-points): 21 s on 16 vCPUs (AMD EPYC).", "HSE06+SOC single point (24 atoms, 8 k-points): 80 s on 32 vCPUs (AMD EPYC).", "Together these used 70 vCPU-minutes."]}}